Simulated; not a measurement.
{"formula": "CuH3IO6·H2O", "space_group": "P2_12_12_1", "property": "altermagnetism and spin splitting", "method": {"name": "r²SCAN+rVV10", "program": "dft", "known_error": "Its classing of a given order agreed with a second analysis for all 137 antiferromagnets in our tests, and r²SCAN overstated the largest splitting by 40% in the one metal that we set against photoemission (Yang et al., arXiv:2405.12575)."}, "notes": ["These values belong to the calculated collinear order, which may well not be the real one, and another order would have others.", "The remaining notes are on the crystal's structure and ground state.", "Without a U, the gap in r²SCAN+rVV10 of a compound with moments on an open d shell can be several times too narrow.", "r²SCAN+rVV10 can choose the wrong magnetic order, or give one to a crystal that really has none."], "caution": "Some of these results are doubtful; see the notes after them.", "structure": {"cell": {"a": 5.268, "b": 6.155, "c": 15.724}, "sites": [["Cu", "4a", 0.1558, 0.1358, 0.0627], ["H", "4a", 0.0216, 0.7174, 0.0866], ["H", "4a", 0.0619, 0.2853, 0.5029], ["H", "4a", 0.0337, 0.0449, 0.6698], ["H", "4a", 0.074, 0.0828, 0.2656], ["H", "4a", 0.1105, 0.429, 0.6649], ["I", "4a", 0.2089, 0.2032, 0.8464], ["O", "4a", 0.0009, 0.451, 0.8817], ["O", "4a", 0.0096, 0.6198, 0.329], ["O", "4a", 0.0767, 0.5342, 0.6179], ["O", "4a", 0.1115, 0.0609, 0.3279], ["O", "4a", 0.1051, 0.2262, 0.7369], ["O", "4a", 0.0813, 0.7954, 0.0362], ["O", "4a", 0.1673, 0.8055, 0.4593]], "relaxed_in": "r²SCAN+rVV10", "starting_structure": "a calculated one from the Materials Project"}, "values": {"is_altermagnet": true, "largest_spin_moment_within_a_sphere_μB": 0.67, "wave_type": "d", "mean_splitting_in_the_top_1_eV_of_filled_states_eV": 0.004, "mean_splitting_in_the_bottom_1_eV_of_empty_states_eV": 0.002, "largest_splitting_in_those_filled_states_eV": 0.048, "is_clearly_below_other_sorts_of_order": false, "best_other_order_less_best_altermagnet_meV_per_magnetic_atom": 0.1}, "ground_state": {"method": "r²SCAN+rVV10", "program": "dft", "energy_above_hull_meV_per_atom": 27, "magnetic_order": "antiferromagnetic"}, "notes_on_the_results": {"notes": ["In the calculated order, spins are opposed in all of the Cu–Cu pairs at 3.58 Å. The real crystal's pattern can be another.", "It is an altermagnet, of d-wave type. No translation or inversion takes one spin's atoms to the other's, but a twofold screw rotation does. So the two spins' bands are split, with a sign that changes across two surfaces through Γ. Of the orders that were searched, the best that isn't an altermagnet lies within 0.5 meV per Cu of it, which is too close to rank. That compares the best order of each sort on the structure and k-points of the search's rougher runs, and so leaves out what each gains by relaxing. An order that alternates from cell to cell is no altermagnet. For each of the 7 distinct ways to double the cell, the one that is most like this order was also run, with no atom moved from this order's own relaxed structure. The lowest of those, which alternates across the (001) planes, lies within 0.5 meV per Cu of it, which is too close to rank. The energy that is given for the best other order counts the lowest of the doubled cells too.", "The splittings leave out spin–orbit coupling, and are between each band and the same band of the other spin at its k-point. A mean splitting is over a mesh of 251 k-points that is skewed to keep off the planes where symmetry allows no splitting. The largest splitting found in the top 1 eV of the filled states is 0.048 eV, between −0.94 and −0.90 eV from the valence top, at a point near k = (0.2, 0.2, 0). Bands are paired in order of energy, which understates a splitting where they cross. Here k is in the reciprocal axes of the conventional cell."]}, "run_times": {"this_property": ["r²SCAN+rVV10 single point with band energies (56 atoms, 72 k-points, bands at 125 k-points, spin-polarised): 3.8 min on 16 vCPUs (AMD EPYC).", "r²SCAN+rVV10 single point, 8 runs (spin-polarised): from 57 s to 1.7 min (both of those: 112 atoms, 32 k-points) on 16 vCPUs (AMD EPYC), summing to 10 min.", "Together these used 3.8 vCPU-hours."]}}